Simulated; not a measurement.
{"formula": "Cu2MgSnSe4", "space_group": "I-4", "property": "point defect", "of": {"defect": "N on Se's site"}, "method": {"name": "HSE06 supercell at one k-point, with the atoms held where r²SCAN left them after a search in PBEsol, and corrected for its size", "program": "VASP 6.6.1, with our DFT code for the band gap and the permittivities, our DFT code for the step to the valence-band top, and pydefect 0.10.1 for the correction", "known_error": "Only two deep acceptors' levels were checked, which were 0.06 and 0.13 eV deeper than measured. Any check of this hybrid's levels against measurement, here or in the notes, used r²SCAN's step from the supercell's highest filled level to the valence-band top. None was repeated with the hybrid's own step, which is used here. That step is calculated in our DFT code, and is taken to be the same in VASP."}, "notes": ["Only the nearest neighbours are listed, so longer bonds may be left out.", "The remaining notes are on the crystal's structure and ground state.", "r²SCAN puts Cu's and Ag's filled d levels too high, so such a compound's gap is typically 0.6 to 1.1 eV too narrow, and can close."], "caution": "Some of these results are doubtful; see the notes after them.", "structure": {"cell": {"a": 5.754, "c": 11.597}, "sites": [["Cu", "2a", 0, 0, 0], ["Cu", "2c", 0, 0.5, 0.25], ["Mg", "2b", 0, 0, 0.5], ["Sn", "2d", 0, 0.5, 0.75], ["Se", "8g", 0.2267, 0.25, 0.1239]], "relaxed_in": "r²SCAN", "starting_structure": "a calculated one from the Open Quantum Materials Database"}, "values": {"host_band_gap_eV": 0.97, "stable_charges": [0, -1], "transition_levels": [{"charges": "0/-1", "above_valence_band_eV": null, "below_conduction_band_eV": null}]}, "ground_state": {"method": "r²SCAN", "program": "our DFT code", "energy_above_hull_meV_per_atom": 21, "magnetic_order": "none"}, "notes_on_the_results": {"notes": ["Charges from +1 to −1 were calculated, in a supercell of 48 atoms whose images lie 10.8 Å apart. There, at one mean-value k-point, away from Γ, VASP relaxed ten defect structures with PBEsol, and then, with r²SCAN, the best at each charge that the defect held. A relaxation stops, often at its first step in the second functional, once it is predicted to gain under 4 meV more in the first or 8 meV in the second, and that gain is counted. One that runs out of steps may have up to 50 meV left. The size correction (after Kumagai and Oba) uses a static permittivity of 12.0 to 12.1 by axis, from our DFT code's perturbation theory with r²SCAN. That functional gives this crystal a direct gap of only 0.27 eV, so the permittivity is a rough one, from a coarse k-mesh that avoids the points of high symmetry.", "VASP then ran HSE06 on two of the defect's structures and on the perfect cell, with the atoms held. Those are the states that were stable in r²SCAN or might become so, and the hybrid hasn't tested any other charge. The valence-band top is the perfect cell's highest level, moved by HSE06's own step from its k-point to the true top, and the gap of 1.0 eV is HSE06's by our DFT code. These values leave out spin–orbit coupling, which narrows the ground state's gap by 0.03 eV. The step from the perfect cell's highest filled level to the valence-band top is 0.28 eV, by two HSE06 runs in our DFT code on r²SCAN's structures: the perfect supercell at its one k-point, and the crystal's own cell on a k-mesh. Having only one k-point shifts that level, usually downwards through the exact exchange, and counting the step from it cancels that error.", "A carrier that is widely spread in r²SCAN isn't shown to be localised in the hybrid. In so small a cell its exchange with itself and the size correction then make its level too deep, so that isn't settled. In our tests such acceptors came out 0.15 to 0.35 eV deeper than measured.", "As the Fermi level rises through the gap, the defect's charge goes from 0 to −1. (0/−1) isn't settled, and came out 0.24 eV above the valence-band top and 0.73 eV below the conduction-band bottom. No positive state was found to be stable in the gap.", "Counting from the valence-band top, the study from r²SCAN's energies, in the same gap, has (0/−1) shallow, about 0.049 eV from the valence-band top by a hydrogen-like model.", "At a charge of −1, it has 2 Cu at 1.96 Å, 1 Mg at 2.02 Å and 1 Sn at 2.05 Å, where Se had 2 Cu at 2.42 Å, 1 Mg at 2.57 Å and 1 Sn at 2.58 Å, and lies 0.3 Å off the site. At a charge of 0, with one unpaired electron and 71% of the atoms' spin on two Cu and one N, it has 2 Cu at 1.95 Å, 1 Mg at 2.03 Å and 1 Sn at 2.06 Å, where Se had 2 Cu at 2.42 Å, 1 Mg at 2.57 Å and 1 Sn at 2.58 Å, and lies 0.3 Å off the site."]}, "run_times": {"this_property": ["Our DFT code, r²SCAN single point (8 atoms, 4×4×4 k-mesh): 11 s on 4 vCPUs (AMD EPYC).", "Our DFT code, HSE06 single point with band energies, 2 runs (8 atoms, 75 k-points): 57 s (bands at 1 k-point) and 78 s (bands at 3 k-points) on 16 vCPUs (AMD EPYC).", "Our DFT code, HSE06 single point (8 atoms, 75 k-points): 39 s on 16 vCPUs (AMD EPYC).", "Our DFT code, r²SCAN single point with band energies (8 atoms, 5×5×5 k-mesh, bands at 4 k-points): 13 s on 4 vCPUs (AMD EPYC).", "Our DFT code, r²SCAN DFPT permittivity and Born charges with their ground state (8 atoms, 4×4×4 k-mesh): 3.1 min on 16 vCPUs (AMD EPYC).", "Our DFT code, r²SCAN DFPT Γ-point phonons with their ground state (8 atoms, 4×4×4 k-mesh): 12 min on 16 vCPUs (AMD EPYC).", "pydefect, finite-size charge corrections, 10 runs: 2 to 3 s each on 4 vCPUs, summing to 23 s.", "Our DFT code, HSE06 single point of the perfect supercell for the step to the valence-band top (48 atoms, 1 k-point): 17 s on 16 vCPUs (Intel Xeon).", "Our DFT code, HSE06 single point with band edges for the step to the valence-band top (8 atoms, 125 k-points): 35 s on 16 vCPUs (Intel Xeon).", "Its runs, timed or not, include those on the perfect crystal, and the semilocal search for the defect's structures."]}}